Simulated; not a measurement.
{"formula": "Ti3CrCo2", "space_group": "P4/mmm", "property": "relaxed structure and formation energy", "method": {"name": "r²SCAN", "program": "dft", "known_error": "On magnetic metals in our tests, it missed measured formation enthalpies by 0.08 eV per atom and volumes by 2% on average. Its competing phases and elements may have used any of our builds. Put on one zero, their energies agreed within 0.13 meV per atom in nine of ten, but about one magnetic run in fifty ended in another state."}, "notes": ["A learned potential took the relaxation's first steps, and DFT finished it. No distortion of lower symmetry was looked for, except any that an order of spins or orbitals brings, so the crystal may be unstable against one.", "The hull is built from a list of measured and predicted phases of these elements, in the same method. Most of those were relaxed by a learned potential and then loosely by DFT, which in a few left the potential's cell as it was.", "In our tests the cohesive energies of 22 transition metals missed by 0.4 eV per atom on average, and a compound carries its elements' errors in proportion.", "The states at the Fermi level are averaged over about 0.1 eV.", "A label such as Ti1 counts that element's sites, in the structure's order.", "r²SCAN puts the magnetic metals Cr, Fe and Co too low in energy beside many of their compounds, so one that has been made can seem unstable, most of all where that element is among its competing phases. In our tests, the formation energies of CoSb, Co₂P, Zr₂Co, HfCo₂, FeGe, FeSi and Cr₃Si lay about 0.1 to 0.2 eV per atom above measured ones, but those of Pt's alloys with Cr or Fe (CrPt₃, FePt, FePt₃ and Fe₃Pt) lay about as far below.", "r²SCAN can give a metal moments that are too large, or that the real one lacks, and can choose the wrong order."], "values": {"formation_energy_eV_per_atom": -0.246, "energy_above_hull_meV_per_atom": 27, "cohesive_energy_eV_per_atom": 4.74, "band_gap_eV": 0.0, "states_at_fermi_level_per_eV_per_atom": 0.61, "unenhanced_sommerfeld_coefficient_mJ_per_K2_per_mol_of_atoms": 1.43, "density_g_per_cm3": 6.36, "volume_Å3_per_atom": 13.63, "magnetic_order": "ferrimagnetic", "kind_of_order_is_decided_in_this_method": true, "net_moment_μB_per_formula_unit": 0.16, "dimensions_of_bonding": 3, "is_polar": false, "nearest_neighbours_Å": {"Ti–Co": 2.57, "Ti–Cr": 2.63}, "neighbours": {"Ti1": "8 Co at 2.57 Å and 6 Ti (4 at 2.99 and 2 at 3.00 Å)", "Ti2": "4 Co at 2.62 Å, 4 Cr at 2.63 Å and 6 Ti (4 at 2.99, 1 at 3.00 and 1 at 3.13 Å)", "Cr": "8 Ti at 2.63 Å and 4 Cr at 2.99 Å", "Co": "8 Ti (4 at 2.57 and 4 at 2.62 Å) and 5 Co (1 at 2.92 and 4 at 2.99 Å)"}, "shortest_distances_of_other_pairs_Å": {"Cr–Co": 3.1}, "lowest_mixture_of_other_formulas": [{"formula": "TiCo", "space_group": "Pm-3m", "share_of_atoms": 0.667, "formation_energy_eV_per_atom": -0.408, "structure_is_from": "the Materials Project"}, {"formula": "Cr", "share_of_atoms": 0.167}, {"formula": "Ti", "share_of_atoms": 0.167}], "energy_above_that_mixture_meV_per_atom": 27}, "structure": {"cell": {"a": 2.993, "c": 9.13}, "sites": [["Ti", "1a", 0, 0, 0], ["Ti", "2g", 0, 0, 0.3287], ["Cr", "1d", 0.5, 0.5, 0.5], ["Co", "2h", 0.5, 0.5, 0.1601]], "relaxed_in": "r²SCAN", "before_relaxation": {"source": "a calculated one from the Alexandria database", "space_group": "P4/mmm", "cell": {"a": 2.996, "c": 8.909}, "sites": [["Ti", "1a", 0, 0, 0], ["Ti", "2g", 0, 0, 0.3345], ["Cr", "1d", 0.5, 0.5, 0.5], ["Co", "2h", 0.5, 0.5, 0.1582]]}}, "notes_on_the_results": {"notes": ["The formation energy is relative to ω-Ti (lower in r²SCAN than its usual form), antiferromagnetic bcc Cr and ferromagnetic fcc Co (lower in r²SCAN than its usual form).", "Another structure of this formula, one from Alexandria in space group Cmmm, lies 26 meV per atom above the crystal."]}, "run_times": {"relaxation_and_ground_state": ["The learned potential PET-OMat, first guess at the structure, which DFT may not use (6 atoms): 13 s on 4 vCPUs (Intel Xeon).", "r²SCAN single point, 5 runs (6 atoms, spin-polarised): from 15 s (128 k-points) to 37 s (512 k-points, light settings) on 4 vCPUs (Intel Xeon), summing to 2.6 min.", "r²SCAN relaxation, 5 runs (spin-polarised): from 9 s (6 atoms, 486 k-points, 5 steps) to 25 s (6 atoms, 486 k-points, 6 steps) on 16 vCPUs, summing to 93 s.", "r²SCAN single point, 21 runs: from 7 s (6 atoms, 486 k-points, light settings) to 33 s (12 atoms, 242 k-points, spin-polarised, light settings) on 4 vCPUs (Intel Xeon), summing to 6.8 min.", "r²SCAN single point, 6 runs (spin-polarised): from 13 s (12 atoms, 300 k-points, light settings) to 26 s (24 atoms, 192 k-points, light settings) on 16 vCPUs, summing to 98 s.", "r²SCAN single point with band energies (6 atoms, 1,152 k-points, bands at 247 k-points, spin-polarised): 11 s on 16 vCPUs (AMD EPYC).", "Together these used 92 vCPU-minutes."]}}